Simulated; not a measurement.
{"formula": "K", "space_group": "Im-3m", "property": "sound speeds, the Debye temperature, and rough estimates of the thermal conductivity", "method": {"name": "Christoffel's equation for sound, starting from the crystal as relaxed in vdW-DF3-opt2", "program": "VASP 6.6.1", "run_in": "vdW-DF3-opt2", "by_quantity": ["Debye temperature, longitudinal speed of sound, transverse speed of sound: vdW-DF3-opt2, from the elastic constants"], "in_general": "The elastic constants, from strained cells in the ground state's own method, give the speeds and the Debye temperature. Cahill's model gives the conductivity of a glass, and Slack's formula a rough one for the crystal, with no scattering calculated and the anharmonicity guessed from Poisson's ratio. In our test on 51 measured crystals, with r²SCAN's elastic constants, Slack's was typically off by a factor of 2.6, either way. The ground state's own program gives the stresses. Our own scripts fit the elastic constants to them, and apply the published formulas."}, "structure": {"cell": {"a": 5.17}, "sites": [["K", "2a", 0, 0, 0]], "relaxed_in": "vdW-DF3-opt2", "starting_structure": "a measured one from the Crystallography Open Database"}, "values": {"longitudinal_sound_speed_of_a_polycrystal_in_km/s": 2.46, "shear_sound_speed_of_a_polycrystal_in_km/s": 1.18, "Debye_mean_of_the_sound_speeds_in_km/s": 1.23, "highest_sound_speed_in_any_direction_in_km/s": 2.88, "lowest_sound_speed_in_any_direction_in_km/s": 0.61, "acoustic_impedance_of_a_polycrystal_in_MRayl": 2.3, "Debye_temperature_from_the_elastic_constants_in_K": 90, "least_lattice_thermal_conductivity_at_300_K_by_Cahill's_model_in_W/(m_K)": 0.16, "lattice_thermal_conductivity_at_300_K_by_Slack's_formula_in_W/(m_K)": null}, "notes_on_the_results": {"notes": ["Sound, from the elastic constants by VASP's vdW-DF3-opt2: in a polycrystal 2.46 km/s lengthwise and 1.18 in shear, from a bulk modulus of 3.9 GPa, a shear modulus of 1.3 GPa and a density of 0.94 g/cm³. Its acoustic impedance is 2.3 MRayl.", "The three waves' speeds in km/s are 2.17, 1.76 and 1.76 along a. Over all directions they range from 0.61 to 2.88.", "Debye temperature: 90 K, from a mean speed of 1.23 km/s, which is over the single crystal's directions and weights the slowest waves most.", "Cahill's model gives 0.16 W/(m K) at 300 K for the conductivity that its lattice would have as a glass, which is roughly the least that it could have.", "In vdW-DF3-opt2 it is a metal, whose electrons carry and scatter heat, so Slack's estimate is left out."]}, "run_times": {"this_calculation": ["The learned potential PET-OMat, finite-difference Hessian to precondition DFT's relaxation, 2 runs (1 atom): 1 s each on 4 vCPUs (AMD EPYC).", "VASP, vdW-DF3-opt2 relaxation in a fixed cell for the elastic constants, 2 runs (1 atom, 18×18×18 k-mesh, 1 step): 55 to 77 s each on 16 vCPUs.", "Together these used 35 vCPU-minutes."]}}